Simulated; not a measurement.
{"series": "One O atom in each repeat of the asymmetric 35.4° boundary (1 -4 1)/(-11 -4 5) (Σ27) of W (bcc)", "what_changes": "its site, of which the three lowest are chosen and the rest sampled", "about": "These values are gathered from the members' own records, and the series may have further members that aren't given here. A pair of members is compared in the methods that have both. The methods disagree on it if two put it in opposite orders, each by more than any stated margin, and it's otherwise too close to tell if one is within that margin. Signs are counted likewise. A percentage is null where the mean size is within the margin. Agreement between methods doesn't show that they're right.", "quantities": [{"quantity": "the added specific resistance at 300 K, in fΩ m²", "methods_and_checks": ["Plane-wave DFT, of one flat boundary in a small repeat, which r²SCAN relaxed from learned potentials' proposals. Clean, it has about 1.4 fΩ m² in r²SCAN. A resistance is from the Landauer transmission, and leaves out the perfect crystals' ballistic one. We found no usable measurement of what a known amount of an impurity adds to a boundary's resistance. On elemental metals' clean boundaries this method missed its lab check, as in earlier studies, since real polycrystals resisted up to several times as much. These energies haven't been compared with measurements."], "members": [{"member": "number 1 of a learned potential's 88 sites", "r²SCAN": 0.083, "PBEsol": 0.072, "LAK": 0.088}, {"member": "number 2 of a learned potential's 88 sites", "note": "The host has changed its form, which the added resistance includes. With the guests taken out again, r²SCAN relaxes it to 0.01 eV a repeat above the clean form, where it has 1.62 fΩ m² against the clean form's 1.45.", "r²SCAN": 0.124, "PBEsol": 0.089, "LAK": 0.212}, {"member": "number 3 of a learned potential's 88 sites", "r²SCAN": 0.089, "PBEsol": 0.081, "LAK": 0.096}, {"member": "number 12 of a learned potential's 88 sites", "r²SCAN": -0.027, "PBEsol": -0.019, "LAK": -0.06}, {"member": "number 29 of a learned potential's 88 sites", "note": "The host has changed its form, which the added resistance includes. With the guests taken out again, r²SCAN relaxes it to 0.16 eV a repeat above the clean form, where it has 1.49 fΩ m² against the clean form's 1.45.", "r²SCAN": 0.075, "PBEsol": 0.045, "LAK": 0.09}, {"member": "number 46 of a learned potential's 88 sites", "note": "The guest moved by 1.6 Å from the potential's site, and may now be at another of this series.", "r²SCAN": 0.078, "PBEsol": 0.074, "LAK": 0.07}, {"member": "number 63 of a learned potential's 88 sites", "r²SCAN": 0.213, "PBEsol": 0.17, "LAK": 0.255}, {"member": "number 80 of a learned potential's 88 sites", "note": "The guest moved by 0.8 Å from the potential's site, and may now be at another of this series.", "r²SCAN": 0.206, "PBEsol": 0.185, "LAK": 0.241}], "agreement": {"margin": 0.02, "all methods": {"on_each_member's_sign": {"agree": 7, "disagree": 0, "too_close_to_tell": 1}, "on_each_pair's_order": {"agree": 18, "disagree": 0, "too_close_to_tell": 10}}, "PBEsol against r²SCAN": {"on_each_member's_sign": {"agree": 7, "disagree": 0, "too_close_to_tell": 1}, "on_each_pair's_order": {"agree": 18, "disagree": 0, "too_close_to_tell": 10}, "mean_difference": -0.018, "mean_absolute_difference_as_percent_of_the_mean_size": 17.9, "mean_absolute_difference_in_changes_between_members_as_percent_of_their_mean_size": 23.7}, "LAK against r²SCAN": {"on_each_member's_sign": {"agree": 8, "disagree": 0}, "on_each_pair's_order": {"agree": 21, "disagree": 0, "too_close_to_tell": 7}, "mean_difference": 0.0189, "mean_absolute_difference_as_percent_of_the_mean_size": 26.0, "mean_absolute_difference_in_changes_between_members_as_percent_of_their_mean_size": 48.2}}}, {"quantity": "the segregation energy from the bulk, in eV for each guest, which favours the boundary if negative", "methods_and_checks": ["Plane-wave DFT, of one flat boundary in a small repeat, which r²SCAN relaxed from learned potentials' proposals. Clean, it has about 1.4 fΩ m² in r²SCAN. A resistance is from the Landauer transmission, and leaves out the perfect crystals' ballistic one. We found no usable measurement of what a known amount of an impurity adds to a boundary's resistance. On elemental metals' clean boundaries this method missed its lab check, as in earlier studies, since real polycrystals resisted up to several times as much. These energies haven't been compared with measurements."], "members": [{"member": "number 1 of a learned potential's 88 sites", "r²SCAN": -3.26, "PBEsol": -3.07, "RPBE": -2.99}, {"member": "number 2 of a learned potential's 88 sites", "note": "The host has changed its form, which the added resistance includes. With the guests taken out again, r²SCAN relaxes it to 0.01 eV a repeat above the clean form, where it has 1.62 fΩ m² against the clean form's 1.45.", "r²SCAN": -3.39, "PBEsol": -3.21, "RPBE": -3.12}, {"member": "number 3 of a learned potential's 88 sites", "r²SCAN": -3.31, "PBEsol": -3.17, "RPBE": -3.03}, {"member": "number 12 of a learned potential's 88 sites", "r²SCAN": -2.55, "PBEsol": -2.42, "RPBE": -2.31}, {"member": "number 29 of a learned potential's 88 sites", "note": "The host has changed its form, which the added resistance includes. With the guests taken out again, r²SCAN relaxes it to 0.16 eV a repeat above the clean form, where it has 1.49 fΩ m² against the clean form's 1.45.", "r²SCAN": -2.46, "PBEsol": -2.33, "RPBE": -2.23}, {"member": "number 46 of a learned potential's 88 sites", "note": "The guest moved by 1.6 Å from the potential's site, and may now be at another of this series.", "r²SCAN": -2.33, "PBEsol": -2.22, "RPBE": -2.06}, {"member": "number 63 of a learned potential's 88 sites", "r²SCAN": -0.83, "PBEsol": -0.9, "RPBE": -0.83}, {"member": "number 80 of a learned potential's 88 sites", "note": "The guest moved by 0.8 Å from the potential's site, and may now be at another of this series.", "r²SCAN": -0.9, "PBEsol": -0.94, "RPBE": -0.88}], "agreement": {"margin": 0.1, "all methods": {"on_each_member's_sign": {"agree": 8, "disagree": 0}, "on_each_pair's_order": {"agree": 24, "disagree": 0, "too_close_to_tell": 4}}, "PBEsol against r²SCAN": {"on_each_member's_sign": {"agree": 8, "disagree": 0}, "on_each_pair's_order": {"agree": 24, "disagree": 0, "too_close_to_tell": 4}, "mean_difference": 0.0962, "mean_absolute_difference_as_percent_of_the_mean_size": 5.2, "mean_absolute_difference_in_changes_between_members_as_percent_of_their_mean_size": 9.2}, "RPBE against r²SCAN": {"on_each_member's_sign": {"agree": 8, "disagree": 0}, "on_each_pair's_order": {"agree": 24, "disagree": 0, "too_close_to_tell": 4}, "mean_difference": 0.197, "mean_absolute_difference_as_percent_of_the_mean_size": 8.3, "mean_absolute_difference_in_changes_between_members_as_percent_of_their_mean_size": 10.2}}}]}